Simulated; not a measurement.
{"subject": "3C-SiC with Pb on 6.25% of the C sites (3.0×10²¹ cm⁻³)", "series": ["Dopants on 6.25% of the C sites of 3C-SiC (3.0×10²¹ cm⁻³)", "Pb on C in 3C-SiC"], "host": {"name": "3C-SiC", "space_group": "F-43m", "conventional_vectors_ang": {"a": [4.357, 0.0, 0.0], "b": [0.0, 0.0, 4.357], "c": [0.0, -4.357, 0.0]}, "about": "Its lattice was relaxed beforehand in our DFT code, with r²SCAN.", "conduction_edge_at": "X", "valence_edge_at": "Γ"}, "cell": {"about": "One neutral dopant in a periodic cell with the undoped lattice, so the dopants form an ordered array, all of them substitutional, with no pairs, clusters or compensating defects. It doesn't show whether so much can be dissolved, or how much of it would be active in a real sample. In particular, one neutral dopant can't form a negative DX centre by taking another's electron.", "formula": "Si16C15Pb", "nearest_dopants_apart_ang": 7.5, "vectors_ang": [[-4.357, 4.357, 4.357], [4.357, -4.357, 4.357], [4.357, 4.357, -4.357]]}, "structure": {"method": "r²SCAN in VASP 6.6.1 (our patched build), on a k-mesh of 4×4×4, shifted off Γ, with our own optimiser. PBEsol first relaxed 6 starts with no symmetry in a cell of 64 atoms: the dopant on its site, with its neighbours moved out or in, with a bond broken in either of two ways, and shaken. r²SCAN then relaxed the lowest few there, each with the symmetry that it nearly had, and the best once more with no symmetry and a bond stretched. The lowest, and up to three others that might be lower at this concentration, were then relaxed in this cell. A form with less symmetry is taken only if it's lower by about 0.03 eV. In r²SCAN, a dopant whose valence differs from the replaced atom's began with a moment, and unless one is given lost it, or was lower without it. A hybrid's own relaxation, which wasn't run, might trap a carrier that this leaves free.", "site": "C site, beside 4 Si", "point_group": "-43m", "keeps_the_site's_symmetry": true, "dopant's_move_ang": 0.0, "bonds_ang": ["Si 2.301", "Si 2.301", "Si 2.301", "Si 2.301"], "the_replaced_atom's_bonds_ang": ["Si 1.887", "Si 1.887", "Si 1.887", "Si 1.887"], "atoms_near_the_dopant_ang": ["Pb 0.000 0.000 0.000", "Si -1.328 1.328 1.328", "Si -1.328 -1.328 -1.328", "Si 1.328 1.329 -1.328", "Si 1.328 -1.328 1.329", "C -0.001 -2.246 2.246", "C -0.001 2.246 -2.246", "C -2.246 0.000 2.246", "C 2.246 2.246 0.001", "C 2.246 0.001 2.246", "C -2.246 2.246 0.000", "C 0.000 2.246 2.246", "C 0.000 -2.246 -2.246", "C 2.246 0.000 -2.246", "C 2.246 -2.246 0.000", "C -2.246 0.001 -2.246", "C -2.246 -2.246 0.001", "Si -1.057 -1.057 3.276", "Si 3.276 1.057 1.057", "Si -1.057 3.276 -1.057", "Si 1.057 -3.276 -1.057", "Si 1.057 3.276 1.057", "Si 1.057 1.057 3.276", "Si 1.057 -1.057 -3.276", "Si -1.057 -3.276 1.057", "Si 3.276 -1.057 -1.057", "Si -1.057 1.057 -3.276", "Si -3.276 1.057 -1.057", "Si -3.276 -1.057 1.057"]}, "lattice_strain": {"method": "r²SCAN in VASP 6.6.1 (our patched build): the doped cell's stress, less the undoped cell's and corrected for the plane waves' cutoff and the forces left on its atoms, over the host's stiffness. This is the strain that would free the cell, to first order, averaged over the dopant's orientations. It includes the free carriers' own effect. The bands below are at the undoped lattice, and the gap's further change is the undoped host's under this strain, in r²SCAN.", "known_error": "Against measured lattices, for 17 dopants in Si, Ge, diamond, GaAs, GaSb and two oxides, the median error in the strain over the dopants' density was 0.25 Å³, or 9%, with every sign right, which passed our check. In those oxides, Nb's in SrTiO₃ was 1% too large, and Sn's in In₂O₃ 37% too small. It has no layered host.", "mean_linear_strain_percent": 2.57, "linear_strain_over_the_dopants'_density_ang3": 8.5, "gap's_further_change_eV": 0.05}, "bands": {"method": "Each method is a self-consistent run in VASP 6.6.1 (our patched build) on the structure above, with a Gaussian smearing of 0.08 eV and no spin–orbit coupling. Our own script unfolds its orbitals by projecting them on the host's Bloch states. A doped cell's band edge is where most of the weight of the host's edge state has gone, so the dopant's own states may lie in the gap beyond it. Where the dopant splits degenerate states, an edge or valley is the mean of those that fold onto one k-point of the cell. Changes are from the same cell with no dopant, and an edge's own shift is against the mean potential at the cores of the host's atoms beyond the dopant's neighbours. A share on an atom is that of the weight within all the atoms' spheres. Carriers count as free where over half of their orbital (or 35%, if that gives a whole number of them) lies on the host's few states nearest the edge, or nearly all on its nearest dozen, and the edge itself holds some. Two filled orbitals that share one such state evenly count as one. The plane waves reach 430 eV, with the PAW files C_GW, Pb_d_GW and Si_GW. HSE06 takes Pb_d for the dopant. Levels are from the doped cell's valence edge, and their ranges are over the k-points that were run. The dopant's own are the states with over a quarter of their weight on it, within the energies that were looked at. For these levels, an edge that isn't well defined is taken as the undoped cell's, aligned by the potential at the cores, or, in a cell with no free carriers or partly filled band, as its lowest empty level, if that is higher.", "known_error": "For 11 isovalent dopants in tetrahedral hosts and In₂O₃, HSE06's change of gap, with the lattice free, always had the measured sign, and a median error of 0.02 eV, or 18% (15 to 34% in the meta-GGAs). It missed our check on the differences between one host's dopants. In our tests on F in ZnO and Al in Si, a cutoff of 620 eV with finer grids moved the meta-GGAs' change of gap, Fermi level and mass by at most 1%. For Al in 54 atoms of Si, a finer k-mesh moved HSE06's by 3%, 1% and under 1%. The array's shape matters. For 147 dopants in two shapes of cell, scaled to one concentration, r²SCAN's change of gap differed by a median of 0.012 eV (28% of it), and for one in ten by over 0.04 eV, or more than its own size.", "HSE06, a screened hybrid": {"k_mesh": "3×3×3, through Γ", "spin": "It was run without spin.", "outcome": "It adds no carriers of its own, but the cell has no gap, and so is a semimetal.", "undoped_gap_eV": 2.223, "conduction_edge": {"note": "It isn't well defined, since the dopant spreads its weight over levels that lie well apart.", "split_between": [{"shift_eV": -0.927, "weight_percent": 30}, {"shift_eV": 0.26, "weight_percent": 63}]}, "valence_edge": {"note": "It isn't well defined, since the dopant spreads its weight over levels that lie well apart.", "split_between": [{"shift_eV": -0.633, "weight_percent": 61}, {"shift_eV": 1.467, "weight_percent": 31}]}, "gap_between_the_cell's_filled_and_empty_bands_at_the_k_points_run_eV": 0.0, "conduction_band_at_the_level_that_one_electron_for_each_dopant_would_reach": {"slope_over_the_undoped_band's": 1.04, "at_each_pair_of_k_points": [1.02, 1.06], "with_only_the_seven_nearest_put_down_to_the_array": 1.03, "with_the_array's_own_slowing": 1.06, "weight_kept_percent": 74, "on_the_dopant_percent": 9.1, "mostly_in_its_shell": "p", "on_the_replaced_atom_when_undoped_percent": 1.5}, "impurity_bands_in_the_gap": [{"range_at_its_few_k_points_eV": [0.53, 1.47], "on_the_dopant_percent": 32, "on_its_neighbours_percent": 22, "can_hold_electrons": 6}], "dopant's_own_levels": [{"shell": "p", "range_at_its_few_k_points_eV": [0.85, 0.95], "on_the_dopant_percent": 33}], "energies_looked_at_eV": [-1.4, 5.7], "notes": ["Its k-mesh is too coarse to give a wide band's mean level or filling, and may part one such band into several entries."]}, "r²SCAN, a meta-GGA": {"k_mesh": "6×6×6, shifted off Γ", "spin": "It was run without spin.", "outcome": "It adds no carriers of its own, but the cell has no gap, and so is a semimetal.", "undoped_gap_eV": 1.72, "conduction_edge": {"note": "It isn't well defined, since the dopant spreads its weight over levels that lie well apart.", "split_between": [{"shift_eV": -0.887, "weight_percent": 29}, {"shift_eV": 0.28, "weight_percent": 62}]}, "valence_edge": {"note": "It isn't well defined, since the dopant spreads its weight over levels that lie well apart.", "split_between": [{"shift_eV": -0.621, "weight_percent": 60}, {"shift_eV": 1.386, "weight_percent": 32}]}, "gap_between_the_cell's_filled_and_empty_bands_at_the_k_points_run_eV": -0.043, "conduction_band_at_the_level_that_one_electron_for_each_dopant_would_reach": {"slope_over_the_undoped_band's": 1.03, "at_each_pair_of_k_points": [1.01, 1.04], "with_only_the_seven_nearest_put_down_to_the_array": 1.02, "with_the_array's_own_slowing": 1.05, "weight_kept_percent": 71, "on_the_dopant_percent": 9.8, "mostly_in_its_shell": "p", "on_the_replaced_atom_when_undoped_percent": 1.5}, "impurity_bands_in_the_gap": [{"mean_eV": 0.58, "range_eV": [0.36, 1.11], "filled_percent": 100, "on_the_dopant_percent": 33, "on_its_neighbours_percent": 23, "can_hold_electrons": 2}, {"mean_eV": 0.97, "range_eV": [0.63, 1.39], "filled_percent": 99, "on_the_dopant_percent": 31, "on_its_neighbours_percent": 20, "can_hold_electrons": 4}], "dopant's_own_levels": [{"shell": "p", "lies": "in the gap", "mean_eV": 0.83, "range_eV": [0.36, 1.29], "filled_percent": 100, "on_the_dopant_percent": 32}], "energies_looked_at_eV": [-1.3, 5.2], "notes": ["The cell's own gap is negative, as its filled and empty bands overlap."]}, "TASK, a meta-GGA made for band gaps": {"k_mesh": "6×6×6, shifted off Γ", "spin": "It was run without spin.", "outcome": "It adds no carriers of its own, but the cell has no gap, and so is a semimetal.", "undoped_gap_eV": 1.99, "conduction_edge": {"note": "It isn't well defined, since the dopant spreads its weight over levels that lie well apart.", "split_between": [{"shift_eV": -1.042, "weight_percent": 29}, {"shift_eV": 0.319, "weight_percent": 62}]}, "valence_edge": {"note": "It isn't well defined, since the dopant spreads its weight over levels that lie well apart.", "split_between": [{"shift_eV": -0.636, "weight_percent": 60}, {"shift_eV": 1.502, "weight_percent": 32}]}, "gap_between_the_cell's_filled_and_empty_bands_at_the_k_points_run_eV": -0.026, "conduction_band_at_the_level_that_one_electron_for_each_dopant_would_reach": {"slope_over_the_undoped_band's": 1.03, "at_each_pair_of_k_points": [1.0, 1.05], "with_only_the_seven_nearest_put_down_to_the_array": 1.02, "with_the_array's_own_slowing": 1.06, "weight_kept_percent": 68, "on_the_dopant_percent": 10.0, "mostly_in_its_shell": "p", "on_the_replaced_atom_when_undoped_percent": 1.6}, "impurity_bands_in_the_gap": [{"mean_eV": 0.66, "range_eV": [0.42, 1.21], "filled_percent": 100, "on_the_dopant_percent": 34, "on_its_neighbours_percent": 23, "can_hold_electrons": 2}, {"mean_eV": 1.07, "range_eV": [0.71, 1.5], "filled_percent": 99, "on_the_dopant_percent": 32, "on_its_neighbours_percent": 20, "can_hold_electrons": 4}], "dopant's_own_levels": [{"shell": "p", "lies": "in the gap", "mean_eV": 0.92, "range_eV": [0.42, 1.4], "filled_percent": 100, "on_the_dopant_percent": 33}], "energies_looked_at_eV": [-1.4, 5.5], "notes": ["The cell's own gap is negative, as its filled and empty bands overlap."]}, "LAK, a meta-GGA made for gaps and bonding": {"k_mesh": "6×6×6, shifted off Γ", "spin": "It was run without spin.", "outcome": "It adds no carriers of its own, but the cell has no gap, and so is a semimetal.", "undoped_gap_eV": 2.134, "conduction_edge": {"note": "It isn't well defined, since the dopant spreads its weight over levels that lie well apart.", "split_between": [{"shift_eV": -1.104, "weight_percent": 29}, {"shift_eV": 0.275, "weight_percent": 62}]}, "valence_edge": {"note": "It isn't well defined, since the dopant spreads its weight over levels that lie well apart.", "split_between": [{"shift_eV": -0.613, "weight_percent": 61}, {"shift_eV": 1.487, "weight_percent": 31}]}, "gap_between_the_cell's_filled_and_empty_bands_at_the_k_points_run_eV": 0.0, "conduction_band_at_the_level_that_one_electron_for_each_dopant_would_reach": {"slope_over_the_undoped_band's": 1.05, "at_each_pair_of_k_points": [1.03, 1.07], "with_only_the_seven_nearest_put_down_to_the_array": 1.04, "with_the_array's_own_slowing": 1.09, "weight_kept_percent": 66, "on_the_dopant_percent": 11.0, "mostly_in_its_shell": "p", "on_the_replaced_atom_when_undoped_percent": 1.4}, "impurity_bands_in_the_gap": [{"mean_eV": 0.71, "range_eV": [0.49, 1.21], "filled_percent": 100, "on_the_dopant_percent": 33, "on_its_neighbours_percent": 24, "can_hold_electrons": 2}, {"mean_eV": 1.08, "range_eV": [0.75, 1.49], "filled_percent": 100, "on_the_dopant_percent": 32, "on_its_neighbours_percent": 21, "can_hold_electrons": 4}], "dopant's_own_levels": [{"shell": "p", "lies": "in the gap", "mean_eV": 0.94, "range_eV": [0.49, 1.4], "filled_percent": 100, "on_the_dopant_percent": 33}], "energies_looked_at_eV": [-1.4, 5.6]}, "agreement": "The methods agree on the number of free carriers."}, "run_times": ["PBEsol relaxation of a doped cell in VASP, 6 runs (64 atoms): 124 to 359 s each on 8 vCPUs (AMD EPYC, Intel Xeon).", "r²SCAN relaxation of a doped cell in VASP, 2 runs (32 to 64 atoms): 323 to 689 s each on 8 vCPUs (AMD EPYC).", "r²SCAN relaxation of a doped cell in VASP (64 atoms): 1,167 s on 16 vCPUs (AMD EPYC).", "r²SCAN stress of the doped cell in VASP (32 atoms): 394 s on 8 vCPUs (AMD EPYC).", "r²SCAN stress of the undoped cell in VASP (32 atoms): 257 s on 8 vCPUs (AMD EPYC).", "r²SCAN bands of the doped cell in VASP (32 atoms): 325 s on 8 vCPUs (Intel Xeon).", "r²SCAN bands of the undoped cell in VASP (32 atoms): 164 s on 16 vCPUs (AMD EPYC).", "TASK bands of the doped cell in VASP (32 atoms): 294 s on 8 vCPUs (Intel Xeon).", "TASK bands of the undoped cell in VASP (32 atoms): 177 s on 16 vCPUs (AMD EPYC).", "LAK bands of the doped cell in VASP (32 atoms): 343 s on 8 vCPUs (Intel Xeon).", "LAK bands of the undoped cell in VASP (32 atoms): 144 s on 16 vCPUs (AMD EPYC).", "HSE06 bands of the doped cell in VASP (32 atoms): 442 s on 32 vCPUs (Intel Xeon).", "HSE06 bands of the undoped cell in VASP (32 atoms): 540 s on 32 vCPUs (Intel Xeon)."]}